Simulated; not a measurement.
{"formula": "LaMgIrO6", "space_group": "P312", "property": "electric field gradients and quadrupole couplings", "method": {"name": "r²SCAN", "program": "dft", "known_error": "These runs use the DFT code's usual PAW data, as the ground state did."}, "notes": ["The gradients are for atoms at rest. Vzz is the tensor's principal value of largest size. A coupling is the size of eQVzz/h, for the isotope's tabulated quadrupole moment Q (Stone, IAEA, INDC(NDS)-0833, 2021).", "Spin–orbit coupling is left out, which can move the gradients at and beside Ir. In our tests it moved some heavy elements' by next to nothing, and Bi's in Bi₂Se₃ by over half.", "The gradients are those of the magnetic state, whose order, uneven filling of the orbitals or slight distortion can give a site a gradient or an asymmetry that the structure's symmetry forbids. Where it makes a site's atoms differ, the largest is given. An NQR line leaves out the hyperfine field of that order, which would split it.", "The gradient at Ir depends on how its open d shell is filled, which spin–orbit coupling, left out here, can change. In our tests on four salts of Fe with nearly degenerate d orbitals, the splittings were mostly 1.6 to 3 times too large.", "The remaining notes are on the crystal's structure and ground state.", "Without a U, r²SCAN can turn an insulating oxide or halide with moments into a metal.", "The magnetic orders were compared without spin–orbit coupling, which is strong on Ir, and can change which is lowest.", "r²SCAN can give a metal moments that are too large, or that the real one lacks, and can choose the wrong order."], "caution": "Some of these results are doubtful; see the notes after them.", "values": {"sites": {"La": {"Vzz_1e21_V_per_m2": -6.82, "asymmetry": 0.0, "isotope": "139La", "quadrupole_coupling_size_MHz": 34.0, "highest_NQR_line_MHz": 7.28}, "Mg": {"Vzz_1e21_V_per_m2": 0.28, "asymmetry": 0.0, "isotope": "25Mg", "quadrupole_coupling_size_MHz": 1.34, "highest_NQR_line_MHz": 0.402}, "Ir": {"Vzz_1e21_V_per_m2": 3.67, "asymmetry": 0.0, "Vzz_axis": "along c", "isotope": "191Ir", "quadrupole_coupling_size_MHz": 72.4, "highest_NQR_line_MHz": 36.2}, "O": {"Vzz_1e21_V_per_m2": 6.08, "asymmetry": 0.71, "isotope": "17O", "quadrupole_coupling_size_MHz": 3.76, "highest_NQR_line_MHz": 1.05}}}, "structure": {"cell": {"a": 5.208, "c": 5.134}, "sites": [["La", "1a", 0, 0, 0], ["Mg", "1d", "1/3", "2/3", 0.5], ["Ir", "1f", "2/3", "1/3", 0.5], ["O", "6l", 0.3792, 0.0237, 0.7096]], "relaxed_in": "r²SCAN", "starting_structure": "a calculated one from the Alexandria database"}, "ground_state": {"method": "r²SCAN", "program": "dft", "energy_above_hull_meV_per_atom": 76, "magnetic_order": "ferromagnetic"}, "notes_on_the_results": {"notes": ["By Löwdin's projections in the DFT code, Ir's d orbitals hold 6.43 electrons, and dxy + dx²−y² − (dxz + dyz)/2 − dz² is +0.02, with z along the axis of Vzz. These counts move charge from anions to cations, so they compare only between sites with like neighbours, and to about 0.03 electron. A positive imbalance makes Vzz more positive, but uneven p orbitals, which aren't counted, often outweigh it.", "The gradient at Ir is less sure than the known error says.", "At La, Mg and O, a coarser mesh of k-points may change the gradient by up to a quarter, or by 0.04 × 10²¹ V/m² where it is small.", "The remaining notes are on the crystal's structure and ground state.", "The Ir ions lie on a symmetry axis and, by a rough count from the net moment, may have their d level partly filled. Uniform strains that split it led to no clearly lower state, but no run started from a Jahn–Teller distortion that alternates from ion to ion. So r²SCAN could have missed a gap that needs such a distortion, or an order of the orbitals or charges."]}, "run_times": {"this_property": ["r²SCAN single point with electric field gradients (9 atoms, 16×16×16 k-mesh, spin-polarised): 2.0 min on 16 vCPUs (Intel Xeon).", "r²SCAN single point with electric field gradients on a coarser k-mesh as a check (9 atoms, 1,872 k-points, spin-polarised): 89 s on 4 vCPUs (Intel Xeon).", "r²SCAN single point (9 atoms, 1,536 k-points, spin-polarised): 46 s on 16 vCPUs (AMD EPYC).", "Together these used 50 vCPU-minutes."]}}